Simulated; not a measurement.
{"title": "On GaN(0001), with three F for every four top Ga atoms, AlCl(CH₃)₂ hands one Cl to one Ga atom, and leaves with one of the surface's halogen atoms", "sort": "barrier of a ligand exchange", "process": "A model of a step in thermal atomic layer etching. Materials and reagents are varied systematically, so this pair needn't be a known or workable etch.", "equation": "F* + AlCl(CH₃)₂ → Cl* + AlF(CH₃)₂", "notation": "A star marks what is bound to the surface. Each gas is the one written molecule, though some would condense or form dimers, as those of Al and Ga do strongly.", "surface": "GaN(0001), with three F for every four top Ga atoms. The reacting atom is one of the top Ga atoms, chosen for its bonds to F. It starts with 3 N and 3 F as neighbours, of which no F is terminal. Only paths that hand the ligand to that atom were searched.", "series": [{"series": "On fluorides and fluorinated surfaces, AlCl(CH₃)₂ hands one Cl to a metal atom, and leaves with one of the surface's halogen atoms", "what_changes": "the surface", "here": "GaN(0001), with three F for every four top Ga atoms"}, {"series": "On GaN(0001), with three F for every four top Ga atoms, a reagent hands one Cl to one Ga atom, and leaves with one of the surface's halogen atoms", "what_changes": "the reagent", "here": "AlCl(CH₃)₂"}, {"series": "On GaN(0001), with three F for every four top Ga atoms, a compound of Al hands one Cl to one Ga atom, and leaves with one of the surface's halogen atoms", "what_changes": "the ligands that stay", "here": "AlCl(CH₃)₂"}, {"series": "On GaN(0001), with three F for every four top Ga atoms, Al(CH₃)₂L hands one L to one Ga atom, and leaves with one of the surface's halogen atoms", "what_changes": "the ligand L", "here": "Cl"}, {"series": "On GaN(0001), with three F for every four top Ga atoms, AlCl(CH₃)₂ hands one Cl after another to one Ga atom", "what_changes": "the number that the atom has already", "here": 0}], "method": {"slab": "The slab was cut from the bulk crystal, with 4 bilayers, and H on three in four of the back's N atoms, which fills its bands. The lowest 2 bilayers and those H are held. A search with a learned potential then led to a lower form of its top, which DFT confirmed and relaxed. For this record DFT relaxed all but the 76 held atoms of the slab's 152 (Ga₆₄N₆₄H₁₂F₁₂), in a periodic cell of 12.71 by 12.71 Å at 120° (1.40 nm²) that is 27.5 Å high.", "dft": "Plane-wave PAW DFT, with a cutoff of 570 eV (around which the plane waves fade out), the Γ point alone, Gaussian smearing of 0.02 eV and a dipole correction. Each gas is one molecule in a box, at the same cutoff. Structures were converged on r²SCAN+rVV10's own forces, to 0.03 eV/Å unless a doubt says otherwise, by our optimiser, in which a learned potential only chooses the next point. Each energy is then a single point with a search for lower electronic states, magnetic ones included. The values in HSE06-D3(BJ), rev-vdW-DF2, RPBE and ωB97M-V are such single points on r²SCAN+rVV10's structures, and not those methods' own minima or saddles. RPBE has no dispersion term, so can put a state that dispersion binds, as it does a large adsorbed molecule, far too high.", "search": "Paths were searched with the potential PET-MAD (PET-MAD-S 1.6, learned from r²SCAN without spin), with D3(BJ) added. From 16 choices of reacting atoms it relaxed 357 poses with the bonds half made, tried to climb from 67 of them to saddles, and drove the bonds from 30 other starts, and found 30 paths, repeats included. The choices were of these sorts: Al goes to a bridging F of the same Ga atom; Al goes to a bridging F that isn't bonded to that Ga atom; Al goes to a terminal F that isn't bonded to that Ga atom. 8 of the lowest paths were then tried in the DFT run that was kept. The record gives one that runs downhill from the gas if there is one, and otherwise the lowest, preferring those without side reactions. Each saddle has a negative curvature in DFT, and was followed down on both sides. A lower path, or another reaction altogether, may exist. Any barrier between the gas and the path's start wasn't searched for in DFT. Where a path's products lie above its saddle, it was ranked mostly by their energy in the potential. The potential also searched for deeper bound states, from about 30 starts in which the ligand had already passed.", "zero_point_terms": "They are harmonic, from the vibrations of 20 atoms at and around the reacting bonds, with all the others held.", "warnings": "The optimiser's points go through the program's interface for dynamics, which can warn of a trajectory's energy whenever the search jumps to an unrelated structure. A real change of electronic state at a given structure shows against its single point, and is then listed as a doubt."}, "known_errors": ["This sort missed our check against the temperatures at which chlorosilanes begin to exchange Cl for F on fluoride powders, which tests only an order. Over 14 cases, the path's highest point over the free reagent in r²SCAN+rVV10 put 16 of 22 like pairs (73%) in the measured order, where the mark was 75% and chance gives 50%. No other reagent or sort of surface was tested. Si(CH₃)₄, which doesn't react, lay above SiCl₄ on 5 of the 5 fluorides that have both values, where the mark was 5 of 6. No single step's measured barrier was found.", "A search with twice the effort and another seed led DFT to a highest saddle or a product over 0.1 eV lower in 8 of 28 repeated cases (by up to 1.19 eV), and to another sort of outcome in 3. On bare oxides alone, it found a lower one in 4 of 7. A finer k-mesh changed 14 cases' energies by 0.003 eV on average (0.4% of their mean size), and by at most 0.01.", "Molecules and crystals passed our check of the changes between like cases, against measured or tabulated enthalpies, which include the vibrations that these energies lack. r²SCAN+rVV10's mean errors, with their shares of the enthalpies' mean size, were 0.17 eV (5%) for 19 sublimations of halides, 0.10 eV (9%) for 13 gaseous dimers and adducts, 0.31 eV (33%) for 9 gas reactions that each exchange two to four F for Cl (half of it from InF₃ alone) and 0.33 eV (35%) for 4 reactions that form gaseous acetylacetonates. In the first two groups its values mostly lie above the enthalpies. On r²SCAN+rVV10's structures the four shares were 4, 8, 50 and 52% in HSE06-D3(BJ); 11, 10, 39 and 46% in rev-vdW-DF2; 43, 42, 41 and 53% in RPBE; 4, 5, 35 and 24% in ωB97M-V.", "Energies are electronic ones, extrapolated to no smearing, with no zero-point, thermal or entropy terms and no spin–orbit coupling. They hold for this slab and coverage, and the slab's size wasn't varied for this case."], "doubts": ["The slab is undoped, so the field of the crystal's spontaneous polarisation isn't screened by carriers.", "Some of these results are doubtful; see the notes after them."], "reacting_bonds": {"site_and_mechanism": "Al goes to a bridging F that isn't bonded to that Ga atom", "bonds_to_form": ["Cl154–Ga127", "Al153–F148"], "bonds_to_break": ["Al153–Cl154"]}, "outcome": "One saddle was found on the path. This path's largest rise is from the path's end to the products apart. Off this path, a larger rise is the leaving molecule's desorption (with any later settling of the surface), after the exchange, from the most strongly bound state that a separate search found.", "values": [{"quantity": "barrier", "definition": "The energy of the saddle less that of the path's start.", "eV": {"r²SCAN+rVV10": 0.03, "HSE06-D3(BJ)": 0.03, "rev-vdW-DF2": 0.03, "RPBE": 0.07, "ωB97M-V": 0.02}, "agreement": "The slab's 4 methods with dispersion span 0.01 eV.", "zero_point_term_to_add_eV": {"r²SCAN+rVV10": 0.0}}, {"quantity": "saddle's energy from the gas", "definition": "The energy of the saddle less that of the reactants apart. It's negative where the saddle lies below the gas's level.", "eV": {"r²SCAN+rVV10": -3.23, "HSE06-D3(BJ)": -3.44, "rev-vdW-DF2": -2.7, "RPBE": -1.47, "ωB97M-V": -3.15}, "agreement": "The slab's 4 methods with dispersion agree on the sign, and span 0.74 eV, or 23% of r²SCAN+rVV10's value. RPBE, without dispersion, has the same sign as r²SCAN+rVV10.", "zero_point_term_to_add_eV": {"r²SCAN+rVV10": 0.08}}, {"quantity": "reverse barrier", "definition": "The energy of the saddle less that of the path's end.", "eV": {"r²SCAN+rVV10": 0.71, "HSE06-D3(BJ)": 0.69, "rev-vdW-DF2": 0.66, "RPBE": 0.63, "ωB97M-V": 0.75}, "agreement": "The slab's 4 methods with dispersion span 0.09 eV, or 13% of r²SCAN+rVV10's value.", "zero_point_term_to_add_eV": {"r²SCAN+rVV10": -0.01}}, {"quantity": "largest rise", "definition": "Each method's own largest rise from one state to a later one, between the reactants and the products, among the path's states that it calculated. In r²SCAN+rVV10 it's from the path's end to the products apart.", "eV": {"r²SCAN+rVV10": 3.31, "HSE06-D3(BJ)": 3.44, "rev-vdW-DF2": 2.71, "RPBE": 1.64, "ωB97M-V": 3.22}, "agreement": "The slab's 4 methods with dispersion span 0.73 eV, or 22% of r²SCAN+rVV10's value.", "zero_point_term_to_add_eV": {"r²SCAN+rVV10": -0.12}}, {"quantity": "adsorption energy", "definition": "The energy of the path's start less that of the reactants apart. It's negative where the gas binds. That state is a chemically bound adduct, with Al153–F151 formed. Only places near the reacting sites were searched.", "eV": {"r²SCAN+rVV10": -3.25, "HSE06-D3(BJ)": -3.47, "rev-vdW-DF2": -2.73, "RPBE": -1.54, "ωB97M-V": -3.16}, "agreement": "The slab's 4 methods with dispersion agree on the sign, and span 0.74 eV, or 23% of r²SCAN+rVV10's value. RPBE, without dispersion, has the same sign as r²SCAN+rVV10.", "zero_point_term_to_add_eV": {"r²SCAN+rVV10": 0.09}}, {"quantity": "reaction energy", "definition": "The energy of the products apart less that of the reactants apart. It's negative where the step releases energy. The surface after was relaxed from this path's end, and may not be in its lowest form.", "eV": {"r²SCAN+rVV10": -0.63, "HSE06-D3(BJ)": -0.68, "rev-vdW-DF2": -0.64, "RPBE": -0.46, "ωB97M-V": -0.67}, "agreement": "The slab's 4 methods with dispersion agree on the sign, and span 0.05 eV, or 8% of r²SCAN+rVV10's value. RPBE, without dispersion, has the same sign as r²SCAN+rVV10.", "zero_point_term_to_add_eV": {"r²SCAN+rVV10": -0.03}}, {"quantity": "reaction energy before anything leaves", "definition": "The energy of the path's end less that of the reactants apart.", "eV": {"r²SCAN+rVV10": -3.94, "HSE06-D3(BJ)": -4.12, "rev-vdW-DF2": -3.36, "RPBE": -2.11, "ωB97M-V": -3.9}, "agreement": "The slab's 4 methods with dispersion agree on the sign, and span 0.76 eV, or 19% of r²SCAN+rVV10's value. RPBE, without dispersion, has the same sign as r²SCAN+rVV10.", "zero_point_term_to_add_eV": {"r²SCAN+rVV10": 0.09}}, {"quantity": "desorption energy of what leaves", "definition": "The energy of the products apart less that of the path's end. It includes the surface's relaxation afterwards, and no barrier to it was searched for.", "eV": {"r²SCAN+rVV10": 3.31, "HSE06-D3(BJ)": 3.44, "rev-vdW-DF2": 2.71, "RPBE": 1.64, "ωB97M-V": 3.22}, "agreement": "The slab's 4 methods with dispersion agree on the sign, and span 0.73 eV, or 22% of r²SCAN+rVV10's value. RPBE, without dispersion, has the same sign as r²SCAN+rVV10.", "zero_point_term_to_add_eV": {"r²SCAN+rVV10": -0.12}}, {"quantity": "energy of the deepest bound state that a separate search found", "definition": "From the reactants apart. The potential proposed it, and DFT relaxed it. The way into it wasn't calculated. In it the exchange is done, and the molecule that is to leave is still adsorbed. It has the bonds Ga114–F149 1.94, Ga120–C155 2.02, Ga127–Cl154 2.19, F144–Al153 1.73, F149–Al153 1.73, Al153–C155 2.18 and Al153–C159 1.90 Å.", "eV": {"r²SCAN+rVV10": -4.13, "HSE06-D3(BJ)": -4.32, "rev-vdW-DF2": -3.55, "RPBE": -2.32, "ωB97M-V": -4.1}, "agreement": "The slab's 4 methods with dispersion agree on the sign, and span 0.77 eV, or 19% of r²SCAN+rVV10's value. RPBE, without dispersion, has the same sign as r²SCAN+rVV10."}, {"quantity": "rise from that state", "definition": "The energy of the leaving gas and the surface after the step, less that state's. It is the leaving molecule's desorption (with any later settling of the surface), after the exchange, from the most strongly bound state that a separate search found. It matters only if the molecule reaches that state. The other values count from the path's own states.", "eV": {"r²SCAN+rVV10": 3.5, "HSE06-D3(BJ)": 3.64, "rev-vdW-DF2": 2.9, "RPBE": 1.86, "ωB97M-V": 3.43}, "agreement": "The slab's 4 methods with dispersion span 0.74 eV, or 21% of r²SCAN+rVV10's value."}], "rate_constants": {"about": "log₁₀ of rates in s⁻¹ over one saddle at one site, by harmonic transition-state theory. Each takes its method's energies, and r²SCAN+rVV10's quantum vibrations of the atoms that the zero-point terms cover, with those under 50 cm⁻¹ raised to that. The spread is that of the methods with dispersion. It isn't the whole error, since tunnelling, other paths, anharmonic motion and the other atoms' entropy are left out. None is given where a barrier is too low for the theory, or from a molecule that the method binds by under 3kT. They haven't been checked against measurements, and aren't rates of growth or etching.", "tables": [{"of": "From the path's start over the saddle. The molecule can desorb instead, so this doesn't rank gases by how readily they react. The products lie above this saddle, so the whole step can be far slower.", "rates": [{"celsius": 150, "log10_per_second": {"r²SCAN+rVV10": null, "HSE06-D3(BJ)": 11.9, "rev-vdW-DF2": null, "RPBE": 11.5, "ωB97M-V": null}}, {"celsius": 250, "log10_per_second": {"r²SCAN+rVV10": null, "HSE06-D3(BJ)": 11.9, "rev-vdW-DF2": null, "RPBE": 11.6, "ωB97M-V": null}}, {"celsius": 350, "log10_per_second": {"r²SCAN+rVV10": null, "HSE06-D3(BJ)": 12.0, "rev-vdW-DF2": null, "RPBE": 11.7, "ωB97M-V": null}}]}, {"of": "Backwards from the path's end over the saddle. The molecule can desorb instead, so this doesn't rank gases by how readily they react.", "rates": [{"celsius": 150, "log10_per_second": {"r²SCAN+rVV10": 3.8, "HSE06-D3(BJ)": 4.1, "rev-vdW-DF2": 4.4, "RPBE": 4.7, "ωB97M-V": 3.4}, "spread_in_decades": 1.0}, {"celsius": 250, "log10_per_second": {"r²SCAN+rVV10": 5.4, "HSE06-D3(BJ)": 5.6, "rev-vdW-DF2": 5.9, "RPBE": 6.1, "ωB97M-V": 5.1}, "spread_in_decades": 0.8}, {"celsius": 350, "log10_per_second": {"r²SCAN+rVV10": 6.5, "HSE06-D3(BJ)": 6.7, "rev-vdW-DF2": 6.9, "RPBE": 7.1, "ωB97M-V": 6.2}, "spread_in_decades": 0.7}]}]}, "notes": ["The potential also found a route to the products apart with no saddle, whose top it puts at -0.6 eV, so the gas may be able to leave without crossing this one."], "states": {"about": "All of these are r²SCAN+rVV10's, unless a key names another method. An atom's number is its place in the cell, and a bonded neighbour is any atom within about 1.3 times the sum of the covalent radii, which at a saddle can be a mere contact. Energies count from the surface before the step, with any arriving gas far away. An imaginary wavenumber is from DFT's curvature along a direction that the optimiser's model gave, so its size is a lower limit. A slab's gap and edges are those of the whole thin slab at its k-points, surface states and underside included, so they aren't the material's own. Where a molecule has no bound empty level, its LUMO is a state of its box. The dipole is the whole cell's, and is positive where its positive end is on top.", "in_order": [{"state": "the surface before the step", "is": "a minimum", "bonded_neighbours_Å": {"Ga127": "N107 1.98, N111 1.98, N100 1.99, F144 2.08, F147 2.12, F151 2.23", "F148": "Ga124 1.99, Ga117 2.12"}, "bader_charges_e": {"Ga127": 1.9, "F148": -0.76}, "gap_eV": {"r²SCAN+rVV10": 2.46, "HSE06-D3(BJ)": 3.31}, "band_edges_from_the_vacuum_eV": {"r²SCAN+rVV10": {"highest_filled": -8.17, "lowest_empty": -5.71}, "HSE06-D3(BJ)": {"highest_filled": -8.77, "lowest_empty": -5.46}}, "dipole_e_Å": -3.0}, {"state": "the arriving gas", "is": "a molecule of AlC₂H₆Cl", "lengths_Å": {"Al153–Cl154": 2.11}, "bonded_neighbours_Å": {"Al153": "C159 1.94, C155 1.94, Cl154 2.11", "Cl154": "Al153 2.11"}, "bader_charges_e": {"Al153": 2.36, "Cl154": -0.85}, "homo_lumo_gap_eV": {"r²SCAN+rVV10": 5.82, "HSE06-D3(BJ)": 6.49}}, {"state": "the path's start", "is": "a minimum", "energy_eV": -3.25, "lengths_Å": {"Cl154–Ga127": 2.33, "Al153–F148": 3.16, "Al153–Cl154": 2.26}, "bonded_neighbours_Å": {"Ga127": "N100 1.91, N107 1.91, N111 1.93, Cl154 2.33", "F148": "Ga124 1.78", "Al153": "F151 1.74, C155 1.91, C159 2.05, Cl154 2.26", "Cl154": "Al153 2.26, Ga127 2.33"}, "bader_charges_e": {"Ga127": 1.67, "F148": -0.76, "Al153": 2.47, "Cl154": -0.7, "sum over the atoms from the gas": 0.55}, "gap_eV": {"r²SCAN+rVV10": 2.56, "HSE06-D3(BJ)": 3.38}, "dipole_e_Å": -2.73, "other_bonds_since_the_reactants": "Ga116–F142, Ga117–C159, Ga119–F152 and F151–Al153 formed, and Ga117–F141, Ga117–F148, Ga122–F150, Ga127–F144, Ga127–F147 and Ga127–F151 parted"}, {"state": "the saddle", "is": "a saddle", "energy_eV": -3.23, "lengths_Å": {"Cl154–Ga127": 2.31, "Al153–F148": 2.64, "Al153–Cl154": 2.36}, "angles_deg": {"Al153–Cl154–Ga127": 109, "Cl154–Al153–F148": 148}, "imaginary_wavenumber_per_cm": 76, "bonded_neighbours_Å": {"Ga127": "N100 1.92, N107 1.92, N111 1.94, Cl154 2.31", "F148": "Ga124 1.80", "Al153": "F151 1.74, C155 1.91, C159 2.03, Cl154 2.36", "Cl154": "Ga127 2.31, Al153 2.36"}, "bader_charges_e": {"Ga127": 1.68, "F148": -0.77, "Al153": 2.47, "Cl154": -0.69}, "gap_eV": {"r²SCAN+rVV10": 2.56, "HSE06-D3(BJ)": 3.38}, "dipole_e_Å": -2.79, "other_bonds_since_the_reactants": "Ga116–F142, Ga117–C159, Ga119–F152 and F151–Al153 formed, and Ga117–F141, Ga117–F148, Ga122–F150, Ga127–F144, Ga127–F147 and Ga127–F151 parted"}, {"state": "the path's end", "is": "a minimum", "energy_eV": -3.94, "lengths_Å": {"Cl154–Ga127": 2.17, "Al153–F148": 1.75, "Al153–Cl154": 3.84}, "bonded_neighbours_Å": {"Ga127": "N100 1.94, N107 1.94, N111 1.96, Cl154 2.17", "F148": "Al153 1.75, Ga124 1.93", "Al153": "F148 1.75, F151 1.75, C155 1.91, C159 2.07", "Cl154": "Ga127 2.17"}, "bader_charges_e": {"Ga127": 1.67, "F148": -0.85, "Al153": 2.5, "Cl154": -0.61}, "gap_eV": {"r²SCAN+rVV10": 2.56, "HSE06-D3(BJ)": 3.38}, "dipole_e_Å": -2.73, "other_bonds_since_the_reactants": "Ga116–F142, Ga117–C159 and F151–Al153 formed, and Ga117–F141, Ga117–F148, Ga122–F150, Ga127–F144, Ga127–F147 and Ga127–F151 parted"}, {"state": "the surface after the step", "is": "a minimum", "lengths_Å": {"Cl154–Ga127": 2.18}, "bonded_neighbours_Å": {"Ga127": "N100 1.95, N111 1.95, N107 1.97, Cl154 2.18", "Cl154": "Ga127 2.18"}, "bader_charges_e": {"Ga127": 1.67, "Cl154": -0.62}, "gap_eV": {"r²SCAN+rVV10": 2.47, "HSE06-D3(BJ)": 3.32}, "band_edges_from_the_vacuum_eV": {"r²SCAN+rVV10": {"highest_filled": -8.09, "lowest_empty": -5.61}, "HSE06-D3(BJ)": {"highest_filled": -8.69, "lowest_empty": -5.37}}, "dipole_e_Å": -2.93, "other_bonds_since_the_reactants": "Ga117–F150, Ga122–F152, Ga124–F149, Ga124–F150, Ga126–F144, Ga128–F142 and Ga128–F151 formed, and Ga117–F141, Ga122–F150, Ga126–F150, Ga127–F144, Ga127–F147 and Ga127–F151 parted"}, {"state": "the leaving gas", "is": "a molecule of AlC₂H₆F", "lengths_Å": {"Al153–F148": 1.66}, "bonded_neighbours_Å": {"F148": "Al153 1.66", "Al153": "F148 1.66, C155 1.94, C159 1.94"}, "bader_charges_e": {"F148": -0.89, "Al153": 2.41}, "homo_lumo_gap_eV": {"r²SCAN+rVV10": 6.15, "HSE06-D3(BJ)": 6.69}}]}, "structures": {"about": "Positions in Å of the reacting groups and the atoms that hold them, with the vacuum along +z. The minima and saddles are r²SCAN+rVV10's. The slab is periodic in its plane, so two bonded atoms may be printed a cell apart.", "the path's start": "N100 4.81 10.07 14.81; N107 3.14 7.34 14.75; N111 1.62 10.10 14.73; Ga117 1.59 6.38 15.46; Ga124 -1.56 6.39 15.37; Ga127 3.21 9.17 15.32; F148 -1.43 6.61 17.13; F151 0.10 8.83 17.10; Al153 1.18 8.03 18.19; Cl154 3.02 9.24 17.64; C155 0.72 8.14 20.04; H156 1.49 7.71 20.68; H157 0.57 9.18 20.35; H158 -0.22 7.61 20.22; C159 1.66 6.16 17.50; H160 0.73 5.97 18.07; H161 1.97 5.10 17.42; H162 2.53 6.46 18.10", "the saddle": "N100 4.79 10.06 14.82; N107 3.14 7.34 14.75; N111 1.62 10.11 14.72; Ga117 1.60 6.37 15.45; Ga124 -1.54 6.39 15.39; Ga127 3.19 9.16 15.36; F148 -1.23 6.60 17.15; F151 -0.06 8.88 17.05; Al153 0.89 7.87 18.10; Cl154 2.80 9.18 17.64; C155 0.40 7.98 19.94; H156 1.14 7.52 20.60; H157 0.28 9.02 20.25; H158 -0.55 7.47 20.10; C159 1.69 6.10 17.49; H160 0.83 5.71 18.06; H161 2.17 5.11 17.33; H162 2.50 6.50 18.13", "the path's end": "N100 4.80 10.11 14.80; N107 3.14 7.35 14.76; N111 1.62 10.10 14.72; Ga117 1.61 6.38 15.46; Ga124 -1.57 6.36 15.25; Ga127 3.21 9.19 15.41; F148 -1.31 6.56 17.15; F151 0.02 8.77 17.14; Al153 0.00 7.28 18.06; Cl154 3.14 9.43 17.56; C155 -0.27 7.46 19.94; H156 0.59 7.92 20.43; H157 -1.14 8.09 20.15; H158 -0.45 6.49 20.41; C159 1.71 6.26 17.50; H160 1.09 5.51 18.04; H161 2.62 5.63 17.48; H162 2.11 7.08 18.12", "the deeper bound state": "N100 4.69 10.07 14.79; N107 3.13 7.29 14.77; N111 1.54 10.11 14.75; Ga114 3.20 14.73 15.24; Ga117 1.48 6.41 15.30; Ga120 4.77 11.90 15.52; Ga124 -1.44 6.58 15.43; Ga127 3.09 9.13 15.40; F144 1.89 12.12 17.17; F148 0.17 6.03 16.68; F149 3.25 14.46 17.16; Al153 3.01 13.03 18.12; Cl154 2.54 8.93 17.51; C155 4.75 11.85 17.54; H156 5.65 11.25 17.72; H157 4.03 11.19 18.06; H158 5.06 12.77 18.08; C159 2.74 13.22 19.99; H160 2.65 12.25 20.49; H161 3.55 13.76 20.47; H162 1.81 13.77 20.17"}, "notes_on_the_results": {"doubts": ["By the path's start, Ga119–F152 formed too. The equation doesn't show that, and the energies include it.", "By the surface after the step, Ga122–F152, Ga124–F149, Ga124–F150, Ga126–F144, Ga128–F142 and Ga128–F151 formed, and Ga122–F150 and Ga126–F150 parted too. The equation doesn't show that, and the energies include it.", "At the path's start F142 has already moved 1.8 Å, and bonded to a new metal atom. That move's saddle wasn't sought, and may be the higher one."]}, "run_times": ["search for a molecule's low forms with the learned potential OrbMol-v2, 2 runs (10 atoms): 18 to 21 s each on 8 vCPUs (AMD EPYC).", "search for the step's paths with the learned potential PET-MAD and D3(BJ), 2 runs (162 atoms): 9,751 to 10,989 s each on 16 vCPUs (AMD EPYC, Intel Xeon).", "r²SCAN+rVV10 relaxation, with the learned potential PET-MAD choosing the steps, 18 runs (152 to 162 atoms): 59 to 446 s each on 16 vCPUs (AMD EPYC, AMD EPYC 9755, Intel Xeon, Intel Xeon 6975P-C, Intel Xeon Platinum 8488C).", "r²SCAN+rVV10 single point, with a search for lower electronic states, 21 runs (152 to 162 atoms): 87 to 300 s each on 16 vCPUs (AMD EPYC, AMD EPYC 9755, AMD EPYC 9R45, Intel Xeon, Intel Xeon 6975P-C, Intel Xeon Platinum 8375C).", "r²SCAN+rVV10 relaxation of a molecule in the DFT code, with the learned potential PET-MAD choosing the steps, 4 runs (10 atoms): 19 to 49 s each on 8 vCPUs (AMD EPYC, AMD EPYC 9755).", "r²SCAN+rVV10 single point of a molecule in the DFT code, with a search for lower electronic states, 6 runs (10 atoms): 26 to 67 s each on 8 vCPUs (AMD EPYC, AMD EPYC 9755).", "r²SCAN+rVV10 search for saddles and their ends in the DFT code, with the learned potential PET-MAD choosing the steps, 2 runs (162 atoms): 5,830 to 16,203 s each on 16 vCPUs (Intel Xeon, Intel Xeon 6975P-C).", "search for the lowest product with the learned potential PET-MAD and D3(BJ) (162 atoms): 361 s on 16 vCPUs (Intel Xeon).", "rev-vdW-DF2 single point of a molecule in the DFT code, with a search for lower electronic states, 5 runs (10 atoms): 18 to 37 s each on 8 vCPUs (AMD EPYC, AMD EPYC 9755).", "RPBE single point of a molecule in the DFT code, with a search for lower electronic states, 5 runs (10 atoms): 11 to 22 s each on 8 vCPUs (AMD EPYC, AMD EPYC 9755).", "HSE06-D3(BJ) single point of a molecule in the DFT code, with a search for lower electronic states, 5 runs (10 atoms): 29 to 38 s each on 8 vCPUs (AMD EPYC, AMD EPYC 9755).", "ωB97M-V single point of a molecule in the DFT code, with a search for lower electronic states, 3 runs (10 atoms): 50 to 106 s each on 8 vCPUs (AMD EPYC, AMD EPYC 9755).", "rev-vdW-DF2 single point, with a search for lower electronic states, 6 runs (152 to 162 atoms): 62 to 170 s each on 16 vCPUs (AMD EPYC 9755, AMD EPYC 9R45, Intel Xeon, Intel Xeon 6975P-C).", "RPBE single point, with a search for lower electronic states, 6 runs (152 to 162 atoms): 48 to 164 s each on 16 vCPUs (AMD EPYC, AMD EPYC 9755, Intel Xeon).", "HSE06-D3(BJ) single point, with a search for lower electronic states, 4 runs (152 to 162 atoms): 17 to 20 s each on one H100.", "ωB97M-V single point, with a search for lower electronic states, 4 runs (152 to 162 atoms): 35 to 43 s each on one H100.", "r²SCAN+rVV10 force constants by finite differences in the DFT code, 8 runs (152 to 162 atoms): 958 to 2,971 s each on 16 vCPUs (AMD EPYC 9755, Intel Xeon 6975P-C, Intel Xeon Platinum 8488C).", "r²SCAN+rVV10 force constants by finite differences in the DFT code, 3 runs (10 atoms): 241 to 396 s each on 8 vCPUs (AMD EPYC, AMD EPYC 9755).", "rev-vdW-DF2 single points on 4 structures in the DFT code, with a search for lower electronic states (162 atoms): 409 s on 16 vCPUs (Intel Xeon 6975P-C).", "RPBE single points on 4 structures in the DFT code, with a search for lower electronic states (162 atoms): 296 s on 16 vCPUs (Intel Xeon 6975P-C).", "HSE06-D3(BJ) single points on 4 structures in the DFT code, with a search for lower electronic states (162 atoms): 72 s on one H100.", "ωB97M-V single points on 4 structures in the DFT code, with a search for lower electronic states (162 atoms): 143 s on one H100.", "search for bound states with the learned potential PET-MAD and D3(BJ) (162 atoms): 421 s on 16 vCPUs (AMD EPYC).", "HSE06-D3(BJ) single point, with a search for lower electronic states, 2 runs (152 atoms): 371 to 1,282 s each on 16 vCPUs (AMD EPYC, Intel Xeon).", "ωB97M-V single point, with a search for lower electronic states, 2 runs (152 atoms): 1,435 to 4,003 s each on 16 vCPUs (Intel Xeon).", "search for low forms with the learned potential PET-MAD and D3(BJ) (152 atoms): 1,244 s on 16 vCPUs (Intel Xeon).", "r²SCAN+rVV10 relaxation of a molecule in the DFT code, with the learned potential OrbMol-v2 choosing the steps, 2 runs (10 atoms): 19 to 28 s each on 16 vCPUs (AMD EPYC).", "a run of the DFT code that needed more memory, 2 runs (10 atoms): 33 to 49 s each on 8 vCPUs (AMD EPYC).", "ωB97M-V single point of a molecule in the DFT code, with a search for lower electronic states, 2 runs (10 atoms): 17 to 19 s each on one H200."]}